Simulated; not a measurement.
{"material": "amorphous Si₆₈N₃₂ at 2.447 g/cm³", "nominal_atomic_percent": {"N": 32.0, "Si": 68.0}, "how_its_cells_were_made": "Learned potentials (NEPs) cooled 6 melts of about 100 atoms (starting temperature 3100 to 3300 K) at 5.5 to 23 K/ps, at the stated density. Of several coolings of each, the amorphous one of lowest energy was annealed by the learned potential PET-MAD. The amorphous ones were 5 from NEP89 and 1 from the NEP fitted to PBEsol. VASP, in r²SCAN+rVV10 without spin, then relaxed each glass's atoms at 0 K. Springs hindered gas molecules from forming while it was hot. The density is an input. So fast a quench leaves far more dangling bonds than a real film has, and the composition may really crystallise or unmix.", "cell": "Number 3 of 6. One cell's values scatter about the glass's.", "atoms_in_the_cell": {"N": 32, "Si": 68}, "structure": {"method": "A learned potential's quench, last relaxed in r²SCAN+rVV10 by our DFT code.", "cubic_cell_side_angstrom": 11.696, "positions_angstrom": {"N": [[10.4, 6.69, 3.58], [9.09, 6.79, 0.53], [0.37, 11.32, 6.49], [8.42, 4.24, 6.53], [7.97, 6.62, 5.0], [0.52, 4.26, 5.81], [8.91, 4.59, 10.49], [5.87, 4.9, 5.26], [10.42, 2.13, 6.54], [7.35, 4.62, 1.06], [0.8, 5.13, 3.02], [9.88, 11.47, 8.22], [1.77, 7.32, 10.23], [3.12, 4.54, 4.57], [11.47, 8.99, 8.27], [2.08, 8.86, 6.74], [8.82, 9.14, 6.96], [8.76, 9.14, 4.02], [3.79, 6.53, 6.48], [8.52, 6.37, 8.25], [10.34, 4.44, 1.39], [9.46, 11.42, 5.43], [10.56, 4.45, 8.2], [0.73, 1.77, 4.55], [11.15, 8.94, 5.45], [7.78, 2.21, 11.65], [8.64, 2.36, 8.82], [10.43, 6.33, 6.25], [10.99, 6.61, 10.06], [1.03, 6.41, 7.75], [10.23, 3.6, 3.98], [1.26, 6.76, 5.11]], "Si": [[6.27, 6.48, 4.61], [4.23, 4.86, 5.9], [8.5, 0.58, 11.43], [9.46, 3.23, 7.53], [1.59, 10.38, 3.12], [1.37, 2.14, 2.88], [3.46, 4.78, 1.18], [1.61, 6.15, 1.79], [3.59, 9.67, 6.26], [7.37, 2.94, 1.54], [10.75, 5.02, 3.02], [3.69, 2.25, 10.79], [1.6, 0.67, 5.69], [2.81, 1.33, 7.65], [5.8, 5.51, 0.7], [7.04, 9.09, 7.26], [4.34, 0.9, 0.95], [7.92, 7.74, 1.5], [4.46, 3.05, 7.48], [5.25, 10.47, 0.32], [7.17, 3.64, 5.44], [10.17, 7.79, 11.27], [1.84, 3.72, 11.44], [5.7, 0.6, 4.35], [7.3, 7.44, 9.03], [0.79, 11.48, 11.31], [0.21, 9.29, 0.47], [0.49, 9.58, 6.72], [7.66, 10.12, 0.62], [2.14, 0.32, 1.54], [4.34, 11.14, 7.96], [5.39, 3.74, 9.59], [3.95, 10.14, 10.04], [8.54, 0.59, 9.03], [11.57, 3.04, 1.17], [4.13, 8.5, 1.11], [9.79, 9.68, 8.38], [2.14, 7.13, 6.57], [6.09, 1.74, 6.34], [3.3, 11.19, 4.53], [3.49, 7.81, 10.53], [8.62, 2.82, 3.65], [10.47, 0.38, 6.69], [1.49, 5.12, 4.62], [8.8, 7.44, 3.64], [11.26, 7.24, 5.03], [7.82, 3.22, 10.17], [11.55, 5.31, 7.04], [5.32, 2.16, 2.64], [0.49, 7.52, 8.98], [11.03, 10.78, 2.14], [9.69, 5.52, 9.26], [3.37, 3.48, 3.14], [11.29, 2.91, 5.21], [8.8, 10.41, 2.76], [8.77, 5.97, 6.48], [5.77, 7.17, 2.28], [5.39, 6.19, 10.11], [8.96, 5.08, 0.47], [1.01, 5.97, 11.11], [5.03, 7.84, 6.05], [10.7, 0.89, 0.59], [2.49, 0.42, 9.8], [1.93, 8.48, 1.89], [6.62, 11.52, 7.74], [9.52, 9.66, 5.46], [8.54, 9.05, 10.25], [8.34, 0.45, 4.24]]}}, "density": {"method": "It's an input.", "g_per_cm3": 2.45}, "pressure": {"method": "The static pressure at that density, in r²SCAN+rVV10 by our DFT code.", "known_error": "It was within 1.5 GPa of VASP's in 19 films. It depends on the quench, and isn't a prediction of a deposited film's stress.", "gpa": -6.1}, "thermal_conductivity": {"method": "Calculated by the harmonic theory of Allen and Feldman, in r²SCAN+rVV10 without spin, by our plane-wave PAW DFT code. That relaxed the cell's atoms again at its volume, to 0.003 eV/Å, and found its force constants by perturbation theory, at 500 eV and the k-point (¼, ¼, ¼). They were interpolated to 4×4×4 wavevectors. The long-ranged forces of the Born charges are left out in this cell, where the filled and empty levels at that k-point, which may be a defect's, lie within 0.5 eV, and the levels there are smeared by 0.05 eV. A mode's diffusivity sums its couplings to the others by the heat flux, and we gave that sum's delta function a Gaussian's standard deviation of 1.3 meV, which is four spacings of the lower half of the modes. The modes have Bose–Einstein statistics, and the structure is frozen at every temperature. Anharmonicity, the long free paths of sound waves, any electrons' heat and a film's interfaces are left out.", "known_error": "It failed its check, and can read far too low. For 17 films of silicon nitride, silicon and carbon at room temperature, it gave a median 0.7 of the measured value, and 0.4 to 1.0 for eight in ten. It told them apart no better than one constant does. Hydrogenated silicon came out at a third of the measured value, and a bulk diamond-like carbon at under a tenth. Three carbon films read 0.8 to 1.5 at room temperature, and 0.4 to 0.9 at 100 K.", "cautions": ["Some of these results are doubtful; see the notes after them."], "at_300_k_w_per_m_k": 0.867, "along_x_y_and_z_at_300_k_w_per_m_k": [0.827, 0.986, 0.786], "by_temperature_w_per_m_k": {"100 K": 0.438, "150 K": 0.623, "200 K": 0.741, "250 K": 0.816, "300 K": 0.867, "400 K": 0.926, "500 K": 0.958, "600 K": 0.977}, "notes_on_the_results": {"cautions": ["In this cell, halving or doubling the Gaussian changes the value at 100 K by 19%."]}}, "run_times": ["r²SCAN+rVV10 relaxation, perturbation theory and Allen–Feldman sums in our DFT code (100 atoms): 680 s on 16 vCPUs (AMD EPYC)."]}